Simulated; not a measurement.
{"film": "amorphous In–Ga–Zn oxide (In:Ga:Zn = 1:1:4)", "defect": "one added H", "series": "Added H atoms in amorphous In–Ga–Zn oxide (In:Ga:Zn = 1:1:4), from site to site", "method": "Plane-wave PAW DFT in our DFT code, at the one k-point (¼, ¼, ¼) and at the film's own fixed lattice. r²SCAN found the structures, with the middle of a smooth cutoff at 330 eV in the searches and then at 540 eV. HSE06, DD-PBE0 and HISS are single points at those structures, at 510 eV. DD-PBE0 has 1/ε∞ = 0.272 of exact exchange, by the film's calculated ε∞, and HISS is a double range-separated hybrid. An even number of electrons was relaxed without spin, and then tested for a lower magnetic state in r²SCAN, but in the hybrids only at saddles with a narrow gap. \"HSE06, relaxed\" is no single point, but has each structure converged again in HSE06. At each charge DFT relaxed starting structures about the site, and for a full shell that stayed there a learned potential proposed more. The lowest form at the site was taken, which needn't be the lowest in the cell. Where hops were searched, it then settled, step by step, into any lower minimum that it reaches with its electrons kept, either over less than 0.2 eV or, if that minimum is no hop away, by a way no higher than its lowest hop. Values are for the settled form unless they say otherwise. H was searched throughout one sphere, of radius 3.5 Å about an O, so its forms lie at different places. At +1 it's a hydroxyl. At −1 it was searched as H⁻ on metal, and separately as a hydroxyl beside two electrons that metals trap within 4.2 Å of the H, and a level takes the lower of those in each method unless it says otherwise. That second search mostly began by drawing two metals together as the O between them made way. It had no learned potential, hops or settling, so how fast its form arises is unknown, and charge 0 wasn't started from it. A hop moves an O or H by over 1.5 Å to another site, or changes what an H is bonded to. It keeps any trapped electrons at every minimum and saddle on its way, and in r²SCAN has a barrier back of at least 0.15 eV. Its barrier is r²SCAN's highest saddle over the start, with no zero-point energy or correction for images. Where it has several, those within 0.1 eV of that one were tested too, and some lower ones, as where its prefactor is large. Its rate adds the waiting time over any of them that lengthens the wait by a quarter or more in some method. An untested one may still be the slowest. A rate is along that one way, and counts no time in any minimum but the start. A hop's end may fall further. A single hop may be undone, so these aren't the activation energies of diffusion. Climbing-image nudged elastic bands (NEBs) ran towards the likeliest neighbouring minima. A saddle was sought at each hump, and any that converged was relaxed down both sides, until saddles, or NEBs with no hump, joined the two ends, or a few rounds had run. The lowest hops found are given, with each sort of end in turn. Rates are from harmonic transition-state theory with quantum modes and no thermal expansion, times Skodje and Truhlar's tunnelling factor for a parabolic barrier. A prefactor is one saddle's rate divided by exp(−barrier/kT), so it includes the zero-point energy, which the barrier leaves out. Every method's rate has r²SCAN's prefactor, in which any other mode within 15 cm⁻¹ of zero counts as 15. The modes are the whole cell's, at the lower cutoff. Structures and charges are r²SCAN's. In, Ga and Zn count as bonded to O within 2.65, 2.35 and 2.5 Å, and to H within 2.45, 2.2 and 2.25. A bond to O is broken or made if it passes that by 0.15 Å on both sides. Coordinates are in Å from the O, the vacant site, the H or the middle of two H.", "film's_making": "The film is modelled by 6 cubic, periodic and stoichiometric cells of 156 atoms, with no surface and no hydrogen of their own. A learned potential cooled each from a melt, at 10 K/ps from 1,900 to 700 K, at no pressure. 2 more of this film's cells were dropped for beginning to crystallise. r²SCAN relaxed the cells to zero pressure, though a cube keeps a shear stress of about 1 GPa, and aged them: it put a vacancy (neutral, and +2) or a proton at each O, or a hydride beside each metal atom, relaxed, undid that and relaxed again, and kept any form that was over 0.04 eV lower with no O–O or metal–metal bond. A wider search can still find lower ones. A sputtered or ALD film isn't made so, and its structure may differ.", "known_errors": "At 34 sites r²SCAN's search was repeated with twice the effort and another seed. Of their 50 lowest barriers, 37 stayed within 0.05 eV. The rest moved by a median of 24%, and three several-fold, mostly as the defect began in another form. At the full cutoff and with opposite finite differences, 12 hops' r²SCAN prefactors moved by 0.08 of a decade (root mean square; 20%), but the harmonic approximation itself wasn't tested. Converged again in cells eight times as large, in r²SCAN at the lower cutoff, 61 barriers moved by 0.10 eV (root mean square; 12% of their mean), and most where the defect rearranges the film widely. Nine more had saddles whose filled level lay over r²SCAN's conduction edge or within 0.3 eV of it, and at least four of those ionised. Even with their electrons kept at the defect, the nine fell by 25% on average (17% in HSE06 at those structures), and two by over 75%. At the same structures, 31 r²SCAN barriers differed in VASP by 0.05 eV (root mean square; 6%). Against the RPA at the same structures, 36 barriers of defects with H were on average 12% lower in r²SCAN, and 7 to 8% in HSE06 and DD-PBE0, while HISS's scattered by 12%. For 24 of bare vacancies, the root mean square difference was 5% in HSE06 and DD-PBE0, 10% in r²SCAN and 14% in HISS. ", "lab_check": "We found no measurement of single hops in a film, or of H⁻'s, so only H⁺'s long-range diffusion was tested. For H⁺ in crystalline In₂O₃, HSE06's diffusivity at 450 °C was 6 times the measured one, within our bar of 30 times, but its activation energy was 44% (0.21 eV) too high, which misses our bar of 25%. In amorphous InGaZnO₄, HSE06's diffusivity (a geometric mean of eight cells) was off from four measured ones by a factor of 12 (from the logarithms' root mean square), within the bar of 30, being about 12 times too low at 100 °C and 19 times too high at 400. Its activation energy was 54% (0.44 eV) over the slope through those four, which misses the bar of 25%, and the other methods' were 46 to 68% over. The search was widened after the first comparison, in which HSE06 had a factor of 14 and 61%. The four are from one study, by way of a later paper's figure, of films rich in H whose ratio we took to be 1:1:1, and don't lie on one line: deuterium's slope up to 200 °C is 0.89 eV, and H's from 300 °C is 1.29. In crystalline ZnO, where we set no bar as measured slopes disagree, HSE06's diffusivity at 300 °C was about 85 times two measured ones, which traps may lower. Models of films' anneals and transistors' drift that were built on like calculations have missed their tests against measurements.", "cell": {"atoms": "In12 Ga12 Zn48 O84", "side_Å": 12.49, "film's_density_g/cm³": 5.7}, "site": "cell 1, site 103, an O that was chosen at random, apart from its cell's others", "charges": [{"charge": "+1", "start": {"hydrogen_is": "a hydroxyl", "hydrogen": [{"nearest_O_Å": 1.011, "next_O_Å": 1.57, "between_those_O_Å": 2.56, "nearest_O's_metals": "Zn at 2.01 Å (4 O), Zn at 2.12 Å (4 O), In at 2.14 Å (5 O)", "Bader_charge_e": 0.61}]}, "search": "17 relaxations at neighbouring places, 35 NEBs and 47 saddles", "hops": [{"hop": "the proton moves to another O", "saddles_on_the_way": 1, "H_moves_Å": [3.05], "film's_change": {"furthest_move": "Zn by 1.62 Å", "move_over_0.5_Å": "3 Zn, 2 O and 1 In", "bonds_broken": "3 Zn–O", "bonds_made": "1 In–O and 3 Zn–O"}, "saddle": {"its_unstable_mode_moves_most": "H", "hydrogen": [{"nearest_O_Å": 0.972, "next_O_Å": 2.19, "between_those_O_Å": 2.78, "nearest_O's_metals": "Zn at 1.99 Å (4 O), Zn at 1.99 Å (5 O)", "Bader_charge_e": 0.54}], "atoms_within_3.5_Å_of_the_moving_H_xyz": "H 0.00 0.00 0.00; O 0.47 0.78 0.34; Zn 0.95 1.08 -1.57; Zn -0.95 0.94 1.72; Zn -1.69 -1.38 -0.15; O -1.92 0.32 -1.00; O 0.03 -2.20 -0.67; Zn 1.77 -1.62 -0.09; O -1.65 -1.02 1.82; O 1.85 -0.79 -1.90; O 2.53 -0.60 1.52; Zn 1.07 -0.72 2.95; Zn 2.93 1.30 0.76; O -0.22 1.17 -3.19; O 0.23 1.09 3.22; Zn 0.46 -1.93 -2.77; O 0.76 3.10 -1.36", "imaginary_wavenumber_cm⁻¹": 320}, "end": {"hydrogen_is": "a hydroxyl", "hydrogen": [{"nearest_O_Å": 0.978, "next_O_Å": 2.03, "between_those_O_Å": 2.89, "nearest_O's_metals": "Zn at 1.98 Å (4 O), Zn at 2.04 Å (5 O), Ga at 2.12 Å (5 O)", "Bader_charge_e": 0.61}]}, "end_over_the_start_eV": {"r²SCAN": 0.24, "HSE06": 0.31, "DD-PBE0": 0.3, "HISS": 0.26, "HSE06, relaxed": 0.31}, "barrier_eV": {"r²SCAN": 1.0, "HSE06": 1.04, "DD-PBE0": 1.03, "HISS": 1.0, "HSE06, relaxed": 1.04}, "barrier's_range_across_methods": {"eV": 0.05, "percent_of_their_mean": 5}, "zero-point_change_eV": -0.02, "rates": {"100 °C": {"prefactor_THz": 73.0, "log10_of_the_rate_per_second": {"r²SCAN": 0.4, "HSE06": -0.2, "DD-PBE0": -0.1, "HISS": 0.4, "HSE06, relaxed": -0.2}, "range_in_decades": 0.6, "H's_rate_over_D's": 1.3}, "250 °C": {"prefactor_THz": 82.0, "log10_of_the_rate_per_second": {"r²SCAN": 4.3, "HSE06": 3.9, "DD-PBE0": 4.0, "HISS": 4.3, "HSE06, relaxed": 3.9}, "range_in_decades": 0.5, "H's_rate_over_D's": 1.2}, "400 °C": {"prefactor_THz": 91.0, "log10_of_the_rate_per_second": {"r²SCAN": 6.5, "HSE06": 6.2, "DD-PBE0": 6.2, "HISS": 6.5, "HSE06, relaxed": 6.1}, "range_in_decades": 0.4, "H's_rate_over_D's": 1.2}}}, {"hop": "the proton moves to another O", "saddles_on_the_way": 3, "at_the_highest": "H turns on its O", "H_moves_Å": [3.99], "film's_change": {"furthest_move": "O by 1.20 Å", "move_over_0.5_Å": "5 O and 2 Zn", "bonds_broken": "4 Zn–O", "bonds_made": "1 In–O and 4 Zn–O"}, "saddle": {"its_unstable_mode_moves_most": "H", "hydrogen": [{"nearest_O_Å": 0.971, "next_O_Å": 2.12, "between_those_O_Å": 2.98, "nearest_O's_metals": "In at 2.20 Å (5 O), Zn at 2.20 Å (4 O), Zn at 2.32 Å (4 O), Zn at 2.46 Å (5 O)", "Bader_charge_e": 0.53}], "atoms_within_3.5_Å_of_the_moving_H_xyz": "H 0.00 0.00 0.00; O 0.24 0.29 -0.90; Zn 0.76 -1.82 -0.09; O 0.52 -1.13 1.71; Zn 1.23 0.85 1.70; O -0.64 1.61 1.46; In -1.44 1.69 -0.66; Zn -1.30 -0.21 2.10; O -2.48 -0.64 0.63; O -0.84 -2.73 -0.65; O 2.65 1.31 0.50; Zn 2.57 0.90 -1.37; Zn 0.04 -0.11 -3.06; Ga -2.38 -2.43 0.36; O -1.51 0.96 -2.94; O 2.36 -2.39 -0.87", "imaginary_wavenumber_cm⁻¹": 178}, "end": {"hydrogen_is": "a hydroxyl", "hydrogen": [{"nearest_O_Å": 1.016, "next_O_Å": 1.66, "between_those_O_Å": 2.66, "nearest_O's_metals": "Ga at 1.93 Å (4 O), Zn at 2.02 Å (4 O), Zn at 2.09 Å (4 O)", "Bader_charge_e": 0.62}]}, "end_over_the_start_eV": {"r²SCAN": 0.45, "HSE06": 0.55, "DD-PBE0": 0.57, "HISS": 0.62, "HSE06, relaxed": 0.56}, "barrier_eV": {"r²SCAN": 1.13, "HSE06": 1.21, "DD-PBE0": 1.21, "HISS": 1.24, "HSE06, relaxed": 1.21}, "barrier's_range_across_methods": {"eV": 0.11, "percent_of_their_mean": 9}, "zero-point_change_eV": -0.02, "rates": {"100 °C": {"prefactor_THz": 27.0, "log10_of_the_rate_per_second": {"r²SCAN": -1.8, "HSE06": -2.9, "DD-PBE0": -2.9, "HISS": -3.3, "HSE06, relaxed": -2.9}, "range_in_decades": 1.5, "H's_rate_over_D's": 1.1}, "250 °C": {"prefactor_THz": 30.0, "log10_of_the_rate_per_second": {"r²SCAN": 2.6, "HSE06": 1.9, "DD-PBE0": 1.8, "HISS": 1.6, "HSE06, relaxed": 1.8}, "range_in_decades": 1.0, "H's_rate_over_D's": 1.1}, "400 °C": {"prefactor_THz": 33.0, "log10_of_the_rate_per_second": {"r²SCAN": 5.1, "HSE06": 4.5, "DD-PBE0": 4.5, "HISS": 4.3, "HSE06, relaxed": 4.4}, "range_in_decades": 0.8, "H's_rate_over_D's": 1.1}}}, {"hop": "the proton moves to another O", "saddles_on_the_way": 4, "H_moves_Å": [2.39], "film's_change": {"furthest_move": "Zn by 1.31 Å", "move_over_0.5_Å": "5 Zn and 6 O", "bonds_broken": "5 Zn–O", "bonds_made": "8 Zn–O"}, "saddle": {"its_unstable_mode_moves_most": "H", "hydrogen": [{"nearest_O_Å": 1.229, "next_O_Å": 1.24, "between_those_O_Å": 2.46, "nearest_O's_metals": "Zn at 2.00 Å (4 O), Zn at 2.12 Å (5 O), In at 2.15 Å (5 O)", "Bader_charge_e": 0.61}], "atoms_within_3.5_Å_of_the_moving_H_xyz": "H 0.00 0.00 0.00; O -0.07 0.75 0.97; O 0.29 -0.82 -0.88; Zn 0.27 -0.87 2.09; Zn -0.20 0.59 -2.21; Zn 1.88 1.50 0.62; Zn -0.71 -2.38 -0.30; O 1.30 1.78 -1.46; Zn 2.24 -1.24 -0.66; O -1.85 1.26 -1.58; O -1.18 -2.10 1.53; O 1.91 -1.67 1.38; In -1.67 1.99 1.68", "imaginary_wavenumber_cm⁻¹": 969}, "end": {"hydrogen_is": "a hydroxyl", "hydrogen": [{"nearest_O_Å": 1.003, "next_O_Å": 1.74, "between_those_O_Å": 2.74, "nearest_O's_metals": "Zn at 1.99 Å (4 O), Zn at 2.06 Å (5 O), Zn at 2.09 Å (4 O)", "Bader_charge_e": 0.61}]}, "end_over_the_start_eV": {"r²SCAN": 1.12, "HSE06": 1.31, "DD-PBE0": 1.37, "HISS": 1.63, "HSE06, relaxed": 1.32}, "barrier_eV": {"r²SCAN": 1.29, "HSE06": 1.5, "DD-PBE0": 1.57, "HISS": 1.86, "HSE06, relaxed": 1.51}, "barrier's_range_across_methods": {"eV": 0.58, "percent_of_their_mean": 37}, "zero-point_change_eV": -0.2, "other_saddles_that_slow_it": [{"over_r²SCAN's_highest_eV": {"r²SCAN": -0.16, "HSE06": -0.3, "DD-PBE0": -0.36, "HISS": -0.62}, "imaginary_wavenumber_cm⁻¹": 178, "zero-point_change_eV": -0.02, "prefactor_THz": {"100 °C": 27.0, "250 °C": 30.0, "400 °C": 33.0}}], "rates": {"100 °C": {"prefactor_THz": 35000.0, "log10_of_the_rate_per_second": {"r²SCAN": -1.9, "HSE06": -3.8, "DD-PBE0": -4.6, "HISS": -8.6, "HSE06, relaxed": -3.9}, "range_in_decades": 6.7, "H's_rate_over_D's": 1.3}, "250 °C": {"prefactor_THz": 11000.0, "log10_of_the_rate_per_second": {"r²SCAN": 2.6, "HSE06": 1.4, "DD-PBE0": 0.9, "HISS": -1.9, "HSE06, relaxed": 1.3}, "range_in_decades": 4.5, "H's_rate_over_D's": 1.2}, "400 °C": {"prefactor_THz": 6300.0, "log10_of_the_rate_per_second": {"r²SCAN": 5.0, "HSE06": 4.2, "DD-PBE0": 3.9, "HISS": 1.9, "HSE06, relaxed": 4.2}, "range_in_decades": 3.2, "H's_rate_over_D's": 1.1}}, "notes": ["Its prefactor is unusually large, as the modes are much softer at the saddle. The harmonic rate may be too high.", "Its rates, and H's over D's (in r²SCAN), count the other saddle given too, while the barrier and the prefactor beside them are those of r²SCAN's highest alone. A height over it is from single points at both saddles, as the search left them, with spin tested only at a narrow gap. Relaxed HSE06 takes HSE06's."]}]}, {"charge": "−1", "start": {"hydrogen_is": "H on metal", "hydrogen": [{"nearest_O_Å": 2.344, "its_metals": "Zn at 1.67 Å (3 O), Zn at 1.75 Å (3 O), Zn at 2.17 Å (4 O)", "Bader_charge_e": -0.43}]}, "search": "22 relaxations at neighbouring places, 17 NEBs and 24 saddles", "ionising": "It can give electrons to the conduction band, as it becomes a hydroxyl. In r²SCAN the lowest such way found has its top 0.69 eV over the start. That is only an upper bound, and has no rate, since the band lies well over its true edge at this k-point.", "hops": [{"hop": "H moves among the metals", "saddles_on_the_way": 3, "H_moves_Å": [3.31], "film's_change": {"furthest_move": "O by 1.28 Å", "move_over_0.5_Å": "4 O", "bonds_broken": "1 In–O and 3 Zn–O", "bonds_made": "2 Zn–O"}, "saddle": {"its_unstable_mode_moves_most": "H", "hydrogen": [{"nearest_O_Å": 2.468, "its_metals": "Zn at 1.79 Å (4 O), Zn at 1.85 Å (4 O), Zn at 2.18 Å (4 O)", "Bader_charge_e": -0.49}], "atoms_within_3.5_Å_of_the_moving_H_xyz": "H 0.00 0.00 0.00; Zn 1.30 -0.98 -0.74; Zn -1.15 1.12 0.92; Zn -1.74 -1.01 -0.84; Zn 0.68 -0.46 2.28; Zn -0.09 1.36 -2.03; O -2.04 -0.76 1.16; O 2.26 -0.21 1.00; O -0.15 -1.92 -1.70; O -0.92 2.36 -0.55; O 1.54 0.19 -2.35; O -0.06 1.42 2.50; O -2.25 0.54 -1.90; Zn 2.69 1.67 0.78; O 0.21 -2.45 2.27", "imaginary_wavenumber_cm⁻¹": 49}, "end": {"hydrogen_is": "H on metal", "hydrogen": [{"nearest_O_Å": 2.306, "its_metals": "Zn at 1.60 Å (3 O), Zn at 1.76 Å (4 O)", "Bader_charge_e": -0.44}]}, "end_over_the_start_eV": {"r²SCAN": 0.15, "HSE06": 0.03, "DD-PBE0": 0.01, "HISS": -0.17, "HSE06, relaxed": 0.03}, "barrier_eV": {"r²SCAN": 0.31, "HSE06": 0.19, "DD-PBE0": 0.18, "HISS": 0.05}, "barrier's_range_across_methods": {"eV": 0.25, "percent_of_their_mean": 139}, "zero-point_change_eV": -0.02, "other_saddles_that_slow_it": [{"over_r²SCAN's_highest_eV": {"r²SCAN": -0.01, "HSE06": 0.11, "DD-PBE0": 0.13, "HISS": 0.29}, "imaginary_wavenumber_cm⁻¹": 143, "zero-point_change_eV": -0.05, "prefactor_THz": {"100 °C": 87.0, "250 °C": 68.0, "400 °C": 61.0}}, {"over_r²SCAN's_highest_eV": {"r²SCAN": -0.04, "HSE06": -0.07, "DD-PBE0": -0.08, "HISS": -0.16}, "imaginary_wavenumber_cm⁻¹": 84, "zero-point_change_eV": 0.0, "prefactor_THz": {"100 °C": 23.0, "250 °C": 25.0, "400 °C": 26.0}}], "rates": {"100 °C": {"prefactor_THz": 200.0, "log10_of_the_rate_per_second": {"r²SCAN": 9.4, "HSE06": 9.9, "DD-PBE0": 9.9, "HISS": 9.2}, "range_in_decades": 0.7, "H's_rate_over_D's": 1.2}, "250 °C": {"prefactor_THz": 190.0, "log10_of_the_rate_per_second": {"r²SCAN": 10.5, "HSE06": 10.9, "DD-PBE0": 10.9, "HISS": 10.5}, "range_in_decades": 0.5, "H's_rate_over_D's": 1.1}, "400 °C": {"prefactor_THz": 190.0, "log10_of_the_rate_per_second": {"r²SCAN": 11.1, "HSE06": 11.5, "DD-PBE0": 11.5, "HISS": 11.2}, "range_in_decades": 0.4, "H's_rate_over_D's": 1.1}}, "notes": ["At the saddle, a run in relaxed HSE06 failed.", "Its rates, and H's over D's (in r²SCAN), count the other saddles given too, while the barrier and the prefactor beside them are those of r²SCAN's highest alone. A height over it is from single points at both saddles, as the search left them, with spin tested only at a narrow gap."]}, {"hop": "H moves among the metals", "saddles_on_the_way": 2, "H_moves_Å": [3.1], "film's_change": {"furthest_move": "O by 1.18 Å", "move_over_0.5_Å": "1 O", "bonds_broken": "1 In–O", "bonds_made": "2 Zn–O"}, "saddle": {"its_unstable_mode_moves_most": "H", "hydrogen": [{"nearest_O_Å": 2.254, "its_metals": "Zn at 1.64 Å (4 O), Zn at 2.21 Å (4 O)", "Bader_charge_e": -0.44}], "atoms_within_3.5_Å_of_the_moving_H_xyz": "H 0.00 0.00 0.00; Zn 0.82 0.57 -1.30; Zn 0.21 1.31 1.77; O -0.33 -0.73 2.11; Zn 0.89 -1.81 1.21; O -0.81 -0.08 -2.33; O 1.79 1.65 0.55; Zn -2.18 -0.86 1.14; O -2.42 1.07 0.63; O 2.47 -0.68 -1.00; Zn -2.29 0.77 -1.35; Zn -0.76 -1.95 -1.84; O -1.76 -2.35 -0.14; Ga 3.09 0.31 0.46; O 2.66 -1.02 1.78; Zn -1.67 3.00 0.46; O 1.05 1.81 -2.80", "imaginary_wavenumber_cm⁻¹": 330}, "end": {"hydrogen_is": "H on metal", "hydrogen": [{"nearest_O_Å": 2.424, "its_metals": "Zn at 1.67 Å (3 O), Zn at 1.78 Å (4 O), Zn at 2.12 Å (4 O)", "Bader_charge_e": -0.47}]}, "end_over_the_start_eV": {"r²SCAN": -0.07, "HSE06": -0.13, "DD-PBE0": -0.14, "HISS": -0.18, "HSE06, relaxed": -0.13}, "barrier_eV": {"r²SCAN": 0.55, "HSE06": 0.5, "DD-PBE0": 0.49, "HISS": 0.46, "HSE06, relaxed": 0.5}, "barrier's_range_across_methods": {"eV": 0.08, "percent_of_their_mean": 17}, "zero-point_change_eV": -0.04, "rates": {"100 °C": {"prefactor_THz": 70.0, "log10_of_the_rate_per_second": {"r²SCAN": 6.5, "HSE06": 7.1, "DD-PBE0": 7.3, "HISS": 7.6, "HSE06, relaxed": 7.1}, "range_in_decades": 1.1, "H's_rate_over_D's": 1.5}, "250 °C": {"prefactor_THz": 60.0, "log10_of_the_rate_per_second": {"r²SCAN": 8.5, "HSE06": 9.0, "DD-PBE0": 9.1, "HISS": 9.3, "HSE06, relaxed": 9.0}, "range_in_decades": 0.8, "H's_rate_over_D's": 1.3}, "400 °C": {"prefactor_THz": 57.0, "log10_of_the_rate_per_second": {"r²SCAN": 9.7, "HSE06": 10.0, "DD-PBE0": 10.1, "HISS": 10.3, "HSE06, relaxed": 10.0}, "range_in_decades": 0.6, "H's_rate_over_D's": 1.3}}}]}], "note_on_the_runs": "A run of rough relaxations has up to four, with the time of all and the steps of the longest.", "run_times": ["rough r²SCAN relaxations of a search, in our DFT code, 11 runs (157 atoms): 56 to 372 s each on 8 vCPUs (AMD EPYC, Intel Xeon).", "rough r²SCAN bands, with their saddles and descents, in our DFT code, 52 runs (157 atoms): 124 to 2,117 s each on 8 vCPUs (AMD EPYC, Intel Xeon).", "r²SCAN saddle search and single point, in our DFT code, 6 runs (157 atoms): 226 to 294 s each on 8 vCPUs (AMD EPYC).", "single points in HSE06, DD-PBE0, HISS, with the search for lower states, in our DFT code, 10 runs (157 atoms): 35 to 51 s each on one H200.", "HSE06 saddle search and single point, in our DFT code, 4 runs (157 atoms): 23 to 34 s each on one H200.", "r²SCAN relaxation and single point, in our DFT code, 5 runs (157 atoms): 172 to 389 s each on 8 vCPUs (AMD EPYC, Intel Xeon).", "HSE06 relaxation and single point, in our DFT code, 5 runs (157 atoms): 25 to 31 s each on one H200.", "the whole cell's rough r²SCAN force constants, by finite differences, in our DFT code, 7 runs (157 atoms): 141 to 179 s each on one H200.", "single points in r²SCAN, HSE06, DD-PBE0, HISS, with the search for lower states, in our DFT code, 6 runs (157 atoms): 39 to 70 s each on one H100.", "the whole cell's rough r²SCAN force constants, by finite differences, in our DFT code, 2 runs (157 atoms): 172 to 182 s each on one H100."]}